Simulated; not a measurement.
{"formula": "RbRuIrAs2", "space_group": "I-4m2", "property": "band gap", "method": {"name": "HSE06, without phonons or spin–orbit coupling, but for the values that name the coupling", "program": "dft", "known_error": "In our tests HSE06 closed several narrow gaps, of up to 0.3 eV, and an optical one of 0.75 eV. A zero can also be false where the real crystal has a lower symmetry."}, "structure": {"cell": {"a": 4.054, "c": 13.965}, "sites": [["Rb", "2a", 0, 0, 0], ["Ru", "2c", 0, 0.5, 0.25], ["Ir", "2d", 0, 0.5, 0.75], ["As", "4e", 0, 0, 0.3454]], "relaxed_in": "r²SCAN", "starting_structure": "a calculated one from the Open Quantum Materials Database"}, "values": {"band_gap_eV": 0.0, "band_gap_with_spin_orbit_eV": 0.0}, "ground_state": {"method": "r²SCAN", "program": "dft", "energy_above_hull_meV_per_atom": 0, "band_gap_eV": 0.0, "band_gap_with_spin_orbit_eV": 0.0, "magnetic_order": "none"}, "notes_on_the_results": {"notes": ["When HSE06 is made self-consistent with spin–orbit coupling, there is still no gap."]}, "run_times": {"this_property": ["HSE06 single point with band energies (5 atoms, 147 k-points, bands at 3 k-points): 20 s on 16 vCPUs (Intel Xeon).", "r²SCAN+SOC single point with band energies (5 atoms, 243 k-points, with a search for the band edges over many further k-points): 19 s on 16 vCPUs (Intel Xeon).", "HSE06+SOC single point with band energies (5 atoms, 147 k-points, bands at 5 k-points): 70 s on 16 vCPUs (AMD EPYC).", "Together these used 29 vCPU-minutes."]}}